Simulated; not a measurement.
{"formula": "Hf2Zn3Ga3", "space_group": "Pmmm", "property": "relaxed structure and formation energy", "method": {"name": "r²SCAN", "program": "dft", "known_error": "On alloys and other crystals with few anions or none in our tests, it missed measured formation enthalpies by 0.05 eV per atom and volumes by 1.5% on average. Its competing phases and elements may have used any of our builds. Put on one zero, their energies agreed within 0.13 meV per atom in nine of ten, but about one magnetic run in fifty ended in another state."}, "notes": ["A learned potential took the relaxation's first steps, and DFT finished it. No distortion of lower symmetry was looked for, except any that an order of spins or orbitals brings, so the crystal may be unstable against one.", "The values with spin–orbit coupling rest on a further run, with no atom moved. All the others leave it out.", "The hull is built from a list of measured and predicted phases of these elements, in the same method. Most of those were relaxed by a learned potential and then loosely by DFT, which in a few left the potential's cell as it was.", "In our tests the cohesive energies of 22 transition metals missed by 0.4 eV per atom on average, and a compound carries its elements' errors in proportion.", "The states at the Fermi level are averaged over about 0.1 eV.", "A label such as Zn1 counts that element's sites, in the structure's order.", "The formation energy is relative to hcp Hf, hcp Zn and α-Ga."], "structure": {"cell": {"a": 3.999, "b": 4.046, "c": 7.937}, "sites": [["Hf", "2q", 0, 0, 0.2535], ["Zn", "1e", 0, 0.5, 0], ["Zn", "2t", 0.5, 0.5, 0.2413], ["Ga", "1b", 0.5, 0, 0], ["Ga", "1d", 0.5, 0, 0.5], ["Ga", "1g", 0, 0.5, 0.5]], "relaxed_in": "r²SCAN", "before_relaxation": {"source": "a calculated one from the Open Quantum Materials Database", "space_group": "Pmmm", "cell": {"a": 4.026, "b": 4.084, "c": 7.995}, "sites": [["Hf", "2q", 0, 0, 0.2534], ["Zn", "1e", 0, 0.5, 0], ["Zn", "2t", 0.5, 0.5, 0.2418], ["Ga", "1b", 0.5, 0, 0], ["Ga", "1d", 0.5, 0, 0.5], ["Ga", "1g", 0, 0.5, 0.5]]}}, "values": {"formation_energy_eV_per_atom": -0.417, "energy_above_hull_meV_per_atom": 0, "cohesive_energy_eV_per_atom": 3.62, "band_gap_eV": 0.0, "states_at_fermi_level_per_eV_per_atom": 0.24, "unenhanced_sommerfeld_coefficient_mJ_per_K2_per_mol_of_atoms": 0.56, "density_g_per_cm3": 9.86, "volume_Å3_per_atom": 16.05, "magnetic_order": "none", "formation_energy_with_spin_orbit_eV_per_atom": -0.415, "band_gap_with_spin_orbit_eV": 0.0, "states_at_fermi_level_with_spin_orbit_per_eV_per_atom": 0.24, "dimensions_of_bonding": 3, "is_polar": false, "nearest_neighbours_Å": {"Zn–Zn": 2.77, "Zn–Ga": 2.79, "Hf–Ga": 2.8}, "neighbours": {"Hf": "6 Ga (2 at 2.80, 2 at 2.81 and 2 at 2.84 Å) and 6 Zn at 2.85 Å [cuboctahedron]", "Zn1": "4 Zn at 2.77 Å, 4 Ga at 2.84 Å and 4 Hf at 2.85 Å [cuboctahedron]", "Zn2": "2 Zn at 2.77 Å, 6 Ga (2 at 2.79, 2 at 2.87 and 2 at 2.88 Å) and 4 Hf at 2.85 Å [cuboctahedron]", "Ga1": "8 Zn (4 at 2.79 and 4 at 2.84 Å) and 4 Hf at 2.84 Å [cuboctahedron]", "Ga2": "4 Hf at 2.80 Å, 4 Ga at 2.84 Å and 4 Zn at 2.88 Å [cuboctahedron]", "Ga3": "4 Hf at 2.81 Å, 4 Ga at 2.84 Å and 4 Zn at 2.87 Å [cuboctahedron]"}, "shortest_distances_of_other_pairs_Å": {"Hf–Hf": 3.91}, "lowest_mixture_of_other_formulas": [{"formula": "HfZn2Ga", "space_group": "P4/mmm", "share_of_atoms": 0.5, "formation_energy_eV_per_atom": -0.385, "structure_is_from": "the Materials Project"}, {"formula": "HfZnGa2", "space_group": "P4/mmm", "share_of_atoms": 0.5, "formation_energy_eV_per_atom": -0.422, "structure_is_by_analogy": true}], "energy_above_that_mixture_meV_per_atom": -14}, "notes_on_the_results": {"notes": ["No lower state came from starting with parallel spins."]}, "run_times": {"relaxation_and_ground_state": ["The learned potential PET-MAD, first guess at the structure, which DFT may not use (8 atoms): 9 s on 4 vCPUs (Intel Xeon).", "r²SCAN single point, 5 runs (8 atoms): from 9 s (280 k-points, light settings) to 21 s (648 k-points) on 4 vCPUs (AMD EPYC), summing to 72 s.", "r²SCAN relaxation, 2 runs (8 atoms): 9 s (294 k-points, 5 steps) and 12 s (648 k-points, 4 steps) on 16 vCPUs (AMD EPYC).", "r²SCAN single point with band energies (8 atoms, 392 k-points, bands at 292 k-points): 10 s on 16 vCPUs (AMD EPYC).", "r²SCAN single point with density of states (8 atoms, 144 k-points, 1,152-point k-mesh for the density of states): 25 s on 4 vCPUs (AMD EPYC).", "r²SCAN+SOC single point with density of states (8 atoms, 144 k-points, 1,152-point k-mesh for the density of states): 25 s on 16 vCPUs (AMD EPYC).", "Together these used 22 vCPU-minutes."]}}